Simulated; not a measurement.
{"formula": "Sr2YAsO6", "space_group": "Fm-3m", "property": "spin–orbit splittings at the band edges", "method": {"name": "r²SCAN with spin–orbit coupling", "program": "dft", "known_error": "In our tests on 11 semiconductors with no atom heavier than tellurium, r²SCAN's split-off energies were typically 5% under the measured ones (in Carrier and Wei, arXiv:cond-mat/0403409), while its gaps are usually too narrow, and its spin splittings have had only one test against measurement (Sakano et al., arXiv:1205.3005)."}, "notes": ["The bands, and so the gap, were made self-consistent with spin–orbit coupling, with no atom moved.", "The crystal has an inversion, which with time reversal keeps every level twofold, so no band's spins are split.", "The remaining notes are on the crystal's structure and ground state.", "The gap in r²SCAN is typically 20 to 30% too narrow, by our tests."], "structure": {"cell": {"a": 8.038}, "sites": [["Sr", "8c", 0.25, 0.25, 0.25], ["Y", "4a", 0, 0, 0], ["As", "4b", 0.5, 0.5, 0.5], ["O", "24e", 0.2719, 0, 0]], "relaxed_in": "r²SCAN", "starting_structure": "a guess, made by putting other elements into a known structure and scaling its cell"}, "values": {"r²SCAN_gap_without_the_coupling_eV": 4.71, "r²SCAN_gap_with_the_coupling_eV": 4.7, "valence_top_at": "Γ", "conduction_bottom_at": "X", "valence_split_off_energy_eV": 0.018, "valence_spin_splitting_meV": 0, "valence_spin_splitting_coefficient_α_eV_Å": 0, "conduction_spin_splitting_meV": 0, "conduction_spin_splitting_coefficient_α_eV_Å": 0}, "ground_state": {"method": "r²SCAN", "program": "dft", "energy_above_hull_meV_per_atom": 67, "magnetic_order": "none"}, "notes_on_the_results": {"notes": ["Without the coupling, the valence edge at Γ is a threefold level. With it, the edge there is fourfold, counting spins, and a twofold level lies 18 meV lower, which is the split-off energy.", "Without the coupling, the conduction edge isn't a threefold level that lies clear of the other bands, so it gets no split-off energy."]}, "run_times": {"this_property": ["r²SCAN+SOC single point with band energies (10 atoms, 4×4×4 k-mesh, with a search for the band edges over many further k-points): 6 s on 16 vCPUs (AMD EPYC)."]}}